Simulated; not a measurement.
{"layers_of": "CH3", "formula": "CH3", "series": "Only the coverage changes.", "face": "Mo(321)", "about": "Part of a network of reactions for the thermal atomic layer deposition of Mo on itself. The slab was cut from the crystal at rev-vdW-DF2's lattice (a = 3.149 Å), and is 8.2 Å thick, with its lowest 45% of atoms held. It has narrow (110) terraces, between close-packed steps. In rev-vdW-DF2's tests of this slab with Cl, CO and an adatom, a finer k-mesh than the energies' moved an energy of adsorption by up to 0.02 eV (0.9%), a wider cell (where the site was the same) by 0.010 eV (0.5%), and more held layers by 0.007 eV (0.4%), where the percentages are of those energies' mean size.", "method": "Plane-wave PAW DFT in our DFT code. rev-vdW-DF2 made the structures and vibrations, from starts that learned potentials proposed, and r²SCAN+rVV10, optB88-vdW and RPBE are single points on those structures. optB88-vdW is close kin to rev-vdW-DF2, so their agreement shows little. RPBE has no dispersion, so it binds large fragments too weakly, to the slab and to each other. A star marks what is adsorbed. Energies are electronic, with no zero-point energy unless they say so. PET-MAD ran with D3 dispersion. The slab is Mo66, with its lowest 30 atoms held, in a cell of 1.11 nm² by 25 Å, with a dipole correction. Its k-mesh is 2×2 shifted for structures and 3×3 for energies, which are extrapolated from a Gaussian smearing of 0.2 eV. Each energy had a search for lower electronic states. rev-vdW-DF2's also tested for a magnet, and the other methods have spin only where it found one. Each layer is the lowest that was found with every copy whole and touching the slab, and with no atom of the slab over about 1.8 Å from its site. It has to repeat with the cell, so an order that doesn't fit is missed. Copies may not come within bonding distance, of about 1.25 single bonds, except by metal, Si or B atoms, or as bare P. Nothing here tests a layer against breaking up, or against a compound of the film.", "known_errors": ["Against 9 binding energies of H, O and small molecules on Ru, Rh and Ir, derived from measurements, the mean absolute error was 0.33 eV (29% of the mean size) in rev-vdW-DF2, 0.49 (43%) in r²SCAN+rVV10, 0.33 (29%) in optB88-vdW and 0.29 (25%) in RPBE. In rev-vdW-DF2, all of them were too strong. RPBE's error is mostly that of NH₃ and two alkanes, which it binds too weakly or not at all. In rev-vdW-DF2, 7 differences between them of over 0.2 eV (0.61 on average) were 25% off, and 100% had the right sign. So rev-vdW-DF2 missed our pass mark (0.2 eV and 25%, with differences under 50% off and 85% right in sign). Trends between faces are barely tested. No measured case had a halogen, a precursor or a large ligand, or was on Mo or a compound.", "Against the 7 densest layers seen in vacuum on Ru and Rh, the mean absolute error was 0.10 of a layer (17% of the mean size) in rev-vdW-DF2, 0.14 (23%) in r²SCAN+rVV10, 0.10 (17%) in optB88-vdW and 0.08 (14%) in RPBE. Ours end where one more molecule binds by under 30 kT, partly at assumed temperatures, and Cl's and Br's were 56% and 31% too dense in rev-vdW-DF2, though slow sticking may limit the measured ones. Against 2 measured falls of binding with coverage on Ru, the mean absolute error was 0.18 eV (41% of the mean size) in rev-vdW-DF2, 0.15 (34%) in r²SCAN+rVV10, 0.18 (40%) in optB88-vdW and 0.07 (16%) in RPBE. So rev-vdW-DF2 met our pass mark (20% in the layers, and 0.2 eV and 50% in the falls). No measured case was of a large ligand, or on Mo or a compound.", "For 42 random fragments and faces, a search twice as long from another seed differed by 0.010 eV a copy on average over 216 counts (4% of their mean change with coverage), and 0.24 at worst, where no atom of the slab had moved by over 0.8 Å. Where one had, it was 0.037 eV a copy on average over 69 counts (11% of their mean change with coverage), and 0.23 at worst.", "In 54 random cases with no spin in the narrower cells, VASP's r²SCAN+rVV10 gave the changes in a copy's mean energy with coverage within 0.011 eV of this program's on average (2.4% of their mean size), and 0.05 eV at worst."], "search": "At each count the learned potential PET-MAD began 80 to 96 relaxations, of ordered and random arrangements and of changes to the lowest. Another learned potential also ranked the lowest, with short anneals. DFT relaxed up to 4 of each count, and a lower one may exist.", "reaction": "CH3(g) → CH3*", "how_to_read": "A further copy's energy is the mean for those added since the row before. Structures have z from the clean slab's highest atom, and leave out H. Distances between copies leave out H. Only the last listed copy vibrates, with everything else still, and it needn't be a typical one.", "clean_face_in_rev-vdW-DF2": {"sides_Å": [[9.96, 0.0], [-1.99, 11.18]], "repeats_of_its_smallest_cell": 6, "work_function_eV": 4.45, "highest_atoms_Å": "Mo 5.02 -0.02 -2.32; Mo 5.02 9.29 -2.31; Mo 3.02 1.84 -2.32; Mo 7.01 7.43 -2.32; Mo -0.96 5.56 -2.31; Mo 1.03 3.70 -2.32; Mo 6.00 2.38 -1.45; Mo 7.99 0.52 -1.45; Mo 4.01 4.24 -1.45; Mo 7.99 9.83 -1.45; Mo 0.03 7.97 -1.45; Mo 2.02 6.10 -1.45; Mo 0.97 10.40 -0.74; Mo 2.96 8.54 -0.74; Mo 0.97 1.08 -0.74; Mo 4.95 6.67 -0.74; Mo 6.94 4.81 -0.74; Mo 8.93 2.95 -0.74; Mo 3.97 10.88 0.00; Mo 5.96 9.02 0.00; Mo 3.96 1.57 0.00; Mo 7.95 7.16 0.00; Mo -0.02 5.30 0.00; Mo 1.97 3.43 0.00"}, "layers": [{"copies": 1, "per_nm²": 0.9, "each_further_copy_eV": {"rev-vdW-DF2": -2.82, "r²SCAN+rVV10": -2.82, "optB88-vdW": -2.76, "RPBE": -2.34, "range": "0.48 eV, 18% of their mean size (0.06 eV without RPBE)", "signs": "agree"}, "in_rev-vdW-DF2": {"copies_by_their_bonds": {"C to 2 Mo": 1}, "bonds_to_the_slab_Å": {"C–Mo": "2.23 to 2.37"}, "mean_bader_charge_e": -0.46, "work_function_eV": 4.29, "largest_move_of_a_slab_atom_Å": 0.1, "the_last_copy's_wavenumbers_cm-1": "102 186 243 398 514 529 1182 1305 1370 2677 2906 2969", "structure_Å": "C 1.12 4.61 1.90"}}, {"copies": 4, "per_nm²": 3.6, "each_further_copy_eV": {"rev-vdW-DF2": -2.7, "r²SCAN+rVV10": -2.69, "optB88-vdW": -2.63, "RPBE": -2.14, "range": "0.56 eV, 22% of their mean size (0.07 eV without RPBE)", "signs": "agree"}, "mean_of_all_copies_eV": {"rev-vdW-DF2": -2.73, "r²SCAN+rVV10": -2.73, "optB88-vdW": -2.66, "RPBE": -2.19}, "in_rev-vdW-DF2": {"copies_by_their_bonds": {"C to 2 Mo; H to 1 Mo": 2, "C to 3 Mo": 1, "C to 2 Mo": 1}, "bonds_to_the_slab_Å": {"C–Mo": "2.24 to 2.55", "H–Mo": "2.16 to 2.17"}, "to_the_nearest_other_copy_Å": "4.06 to 4.34", "mean_bader_charge_e": -0.51, "work_function_eV": 3.91, "largest_move_of_a_slab_atom_Å": 0.12, "the_last_copy_is_bonded": "C to 2 Mo", "the_last_copy's_wavenumbers_cm-1": "102 189 241 396 502 536 1184 1306 1372 2665 2893 2962", "structure_Å": "C 5.12 5.03 0.74; C 5.10 0.85 1.91; C 1.09 4.59 1.90; C 7.13 8.36 1.91"}}, {"copies": 6, "per_nm²": 5.4, "each_further_copy_eV": {"rev-vdW-DF2": -2.4, "r²SCAN+rVV10": -2.34, "optB88-vdW": -2.32, "RPBE": -1.74, "range": "0.66 eV, 30% of their mean size (0.08 eV without RPBE)", "signs": "agree"}, "mean_of_all_copies_eV": {"rev-vdW-DF2": -2.62, "r²SCAN+rVV10": -2.6, "optB88-vdW": -2.55, "RPBE": -2.04}, "in_rev-vdW-DF2": {"copies_by_their_bonds": {"C to 3 Mo": 3, "C to 2 Mo": 3}, "bonds_to_the_slab_Å": {"C–Mo": "2.27 to 2.54"}, "to_the_nearest_other_copy_Å": "3.42", "mean_bader_charge_e": -0.5, "work_function_eV": 3.72, "largest_move_of_a_slab_atom_Å": 0.1, "the_last_copy_is_bonded": "C to 3 Mo", "the_last_copy's_wavenumbers_cm-1": "197 228 358 386 412 560 1181 1300 1321 2707 2792 2834", "structure_Å": "C 2.14 0.17 1.22; C 8.11 3.90 1.23; C 5.38 1.03 1.86; C 1.40 4.75 1.86; C 7.38 8.48 1.86; C 4.13 7.62 1.23"}}, {"copies": 8, "per_nm²": 7.2, "each_further_copy_eV": {"rev-vdW-DF2": -2.47, "r²SCAN+rVV10": -2.48, "optB88-vdW": -2.4, "RPBE": -1.74, "range": "0.74 eV, 33% of their mean size (0.08 eV without RPBE)", "signs": "agree"}, "mean_of_all_copies_eV": {"rev-vdW-DF2": -2.58, "r²SCAN+rVV10": -2.57, "optB88-vdW": -2.51, "RPBE": -1.96}, "in_rev-vdW-DF2": {"copies_by_their_bonds": {"C to 2 Mo": 6, "C to 3 Mo": 2}, "bonds_to_the_slab_Å": {"C–Mo": "2.27 to 2.57"}, "to_the_nearest_other_copy_Å": "3.02 to 3.78", "mean_bader_charge_e": -0.49, "work_function_eV": 3.82, "largest_move_of_a_slab_atom_Å": 0.18, "the_last_copy_is_bonded": "C to 3 Mo", "the_last_copy's_wavenumbers_cm-1": "211 285 387 423 489 534 1187 1256 1305 2663 2700 2768", "structure_Å": "C 5.55 10.64 1.78; C 7.13 3.16 0.72; C 0.62 4.07 1.98; C 4.60 0.26 1.97; C 6.64 7.83 1.99; C 3.49 3.09 1.82; C -0.42 6.93 1.78; C 3.18 6.89 0.74"}}, {"copies": 10, "per_nm²": 9.0, "each_further_copy_eV": {"rev-vdW-DF2": -1.77, "r²SCAN+rVV10": -1.67, "optB88-vdW": -1.73, "RPBE": -0.95, "range": "0.82 eV, 54% of their mean size (0.10 eV without RPBE)", "signs": "agree"}, "mean_of_all_copies_eV": {"rev-vdW-DF2": -2.42, "r²SCAN+rVV10": -2.39, "optB88-vdW": -2.35, "RPBE": -1.76}, "in_rev-vdW-DF2": {"copies_by_their_bonds": {"C to 2 Mo": 6, "C to 2 Mo; H to 1 Mo": 3, "C to 3 Mo": 1}, "bonds_to_the_slab_Å": {"C–Mo": "2.26 to 2.59", "H–Mo": "2.07 to 2.14"}, "to_the_nearest_other_copy_Å": "2.77 to 3.55", "mean_bader_charge_e": -0.47, "work_function_eV": 3.8, "largest_move_of_a_slab_atom_Å": 0.17, "the_last_copy_is_bonded": "C to 2 Mo; H to 1 Mo", "the_last_copy's_wavenumbers_cm-1": "200 341 365 388 546 603 1207 1326 1413 2860 2962 3088", "structure_Å": "C 5.56 10.74 1.73; C -0.79 10.65 0.73; C 7.59 3.20 1.07; C 0.73 4.13 1.97; C 4.62 0.27 1.97; C 6.94 8.22 2.05; C 3.42 3.03 1.86; C -0.25 6.98 1.70; C 3.40 7.37 1.18; C 5.85 5.36 1.29"}}, {"copies": 11, "per_nm²": 9.9, "each_further_copy_eV": {"rev-vdW-DF2": -1.07, "r²SCAN+rVV10": -1.02, "optB88-vdW": -0.83, "RPBE": -0.04, "range": "1.03 eV, 139% of their mean size (0.24 eV without RPBE)", "signs": "agree"}, "mean_of_all_copies_eV": {"rev-vdW-DF2": -2.3, "r²SCAN+rVV10": -2.26, "optB88-vdW": -2.22, "RPBE": -1.6}, "in_rev-vdW-DF2": {"copies_by_their_bonds": {"C to 2 Mo": 6, "C to 3 Mo; H to 1 Mo": 4, "C to 2 Mo; H to 1 Mo": 1}, "bonds_to_the_slab_Å": {"C–Mo": "2.23 to 2.64", "H–Mo": "2.00 to 2.14"}, "to_the_nearest_other_copy_Å": "2.83 to 3.01", "mean_bader_charge_e": -0.49, "work_function_eV": 3.73, "largest_move_of_a_slab_atom_Å": 0.25, "the_last_copy_is_bonded": "C to 3 Mo; H to 1 Mo", "the_last_copy's_wavenumbers_cm-1": "308 352 426 519 602 774 1247 1333 1414 2157 2903 2947", "structure_Å": "C 1.07 8.83 0.69; C 9.19 1.29 0.77; C 4.50 0.36 1.95; C 3.64 3.21 1.72; C 0.82 3.91 2.01; C -0.82 6.42 2.08; C 5.00 10.19 2.08; C 6.34 7.27 1.99; C 7.28 3.47 1.10; C 3.26 6.77 0.78; C 7.95 9.47 0.97"}}, {"copies": 12, "per_nm²": 10.8, "each_further_copy_eV": {"rev-vdW-DF2": -0.76, "r²SCAN+rVV10": -0.69, "optB88-vdW": -0.46, "RPBE": 0.3, "range": "1.06 eV, 192% of their mean size (0.30 eV without RPBE)", "signs": "differ, but only by RPBE's"}, "mean_of_all_copies_eV": {"rev-vdW-DF2": -2.17, "r²SCAN+rVV10": -2.13, "optB88-vdW": -2.07, "RPBE": -1.44}, "in_rev-vdW-DF2": {"copies_by_their_bonds": {"C to 2 Mo": 6, "C to 3 Mo; H to 1 Mo (×2)": 3, "C to 3 Mo; H to 1 Mo": 3}, "bonds_to_the_slab_Å": {"C–Mo": "2.25 to 2.50", "H–Mo": "2.04 to 2.12"}, "to_the_nearest_other_copy_Å": "2.85 to 3.04", "mean_bader_charge_e": -0.5, "work_function_eV": 3.78, "largest_move_of_a_slab_atom_Å": 0.24, "the_last_copy_is_bonded": "C to 2 Mo", "the_last_copy's_wavenumbers_cm-1": "192 303 324 441 552 684 1134 1398 1428 2880 2965 3049", "structure_Å": "C 6.27 7.40 1.99; C 1.09 8.71 0.59; C 1.99 5.77 0.95; C 7.97 9.49 0.95; C 5.07 4.99 0.59; C 5.98 2.04 0.96; C 4.98 10.16 2.12; C 2.99 2.70 2.12; C 9.06 1.26 0.59; C 2.30 11.12 2.00; C -1.00 6.43 2.12; C 0.30 3.67 1.99"}}, {"copies": 14, "per_nm²": 12.6, "mean_of_all_copies_eV": {"rev-vdW-DF2": -1.89, "r²SCAN+rVV10": -1.83, "optB88-vdW": -1.8, "RPBE": -1.16}, "in_rev-vdW-DF2": {"copies_by_their_bonds": {"C to 3 Mo; H to 1 Mo (×2)": 6, "C to 2 Mo": 3, "C to 1 Mo": 2, "C to 2 Mo; H to 1 Mo": 2, "C to 3 Mo": 1}, "bonds_to_the_slab_Å": {"C–Mo": "2.19 to 2.54", "H–Mo": "1.90 to 2.15"}, "to_the_nearest_other_copy_Å": "2.60 to 3.05", "mean_bader_charge_e": -0.48, "work_function_eV": 4.09, "largest_move_of_a_slab_atom_Å": 0.88, "the_last_copy_is_bonded": "C to 1 Mo", "the_last_copy's_wavenumbers_cm-1": "248 271 369 390 750 777 1204 1402 1456 2920 2994 3022", "structure_Å": "C 5.92 1.77 0.85; C 3.57 2.87 2.14; C 8.95 1.17 0.59; C 0.84 3.00 2.34; C 8.10 4.03 1.27; C 6.22 7.42 1.98; C -1.95 9.41 0.86; C 5.02 4.99 0.52; C 1.91 5.70 0.94; C -0.70 6.74 2.04; C 2.63 8.79 1.59; C 2.27 0.17 1.14; C 5.27 10.12 2.28; C 2.95 11.12 2.91"}}, {"copies": 15, "per_nm²": 13.5, "mean_of_all_copies_eV": {"rev-vdW-DF2": -1.78, "r²SCAN+rVV10": -1.71, "optB88-vdW": -1.68, "RPBE": -1.02}, "in_rev-vdW-DF2": {"copies_by_their_bonds": {"C to 3 Mo; H to 1 Mo (×2)": 7, "C to 2 Mo": 5, "C to 1 Mo": 2, "C to 2 Mo; H to 1 Mo": 1}, "bonds_to_the_slab_Å": {"C–Mo": "2.17 to 2.58", "H–Mo": "1.86 to 2.16"}, "to_the_nearest_other_copy_Å": "2.66 to 3.06", "mean_bader_charge_e": -0.48, "work_function_eV": 3.95, "largest_move_of_a_slab_atom_Å": 0.87, "the_last_copy_is_bonded": "C to 1 Mo", "the_last_copy's_wavenumbers_cm-1": "203 305 351 396 684 769 1192 1417 1452 2918 2974 3041", "structure_Å": "C 5.88 1.88 0.84; C 3.16 2.93 2.09; C 0.99 8.52 0.37; C 9.01 1.27 0.50; C 0.50 3.59 1.98; C 7.25 4.17 2.00; C 6.39 7.32 1.96; C -1.96 9.38 0.89; C 4.89 5.04 0.49; C 1.97 5.71 0.91; C -0.75 6.65 2.15; C 3.28 8.76 1.87; C 2.19 0.28 1.26; C 5.64 10.26 2.14; C 2.91 11.16 2.92"}}], "denser_layers": "With 17 copies DFT's relaxations left no such layer: a copy broke up (1 start). So the last row is where the search ended, and a real layer may saturate before or after it.", "whether_the_methods_agree_on_further_copies": {"margin_eV": 0.05, "on_each_member's_sign": {"agree": 5, "disagree": 1, "too_close_to_tell": 1}, "on_each_pair's_order": {"agree": 20, "disagree": 0, "too_close_to_tell": 1}}, "doubts": ["Some of these results are doubtful; see the notes after them."], "notes_on_the_results": {"doubts": ["With 14, 15 in the cell, atoms of the slab move by up to 0.9 Å, which the listed structures don't show. So those energies include a lifting of atoms or a rebuilding of the face, which wasn't searched for itself. They can lie several eV a cell above the lowest, so no further copy's energy is listed between such a row and the next."]}, "run_times": ["a search for a fragment's layers with the learned potential PET-MAD (138 atoms): 4,027 s on 16 vCPUs (AMD EPYC).", "anneals by molecular dynamics, and relaxations with a learned potential, and not DFT, 10 runs (70 to 134 atoms): 33 to 89 s each on one shared H100.", "relaxations with a learned potential, and not DFT, 10 runs (70 to 134 atoms): 1 to 3 s each on one shared H100.", "rev-vdW-DF2 relaxation of a slab in our DFT code, 39 runs (66 to 134 atoms): 29 to 780 s each on 16 vCPUs (AMD EPYC, Intel Xeon).", "rev-vdW-DF2 single point on a slab in our DFT code, with a search for lower electronic states, 11 runs (66 to 126 atoms): 16 to 490 s each on 16 vCPUs (AMD EPYC).", "r²SCAN+rVV10 single point on a slab in our DFT code, with a search for lower electronic states, 10 runs (66 to 126 atoms): 117 to 284 s each on 16 vCPUs (AMD EPYC).", "optB88-vdW single point on a slab in our DFT code, with a search for lower electronic states, 10 runs (66 to 126 atoms): 36 to 98 s each on 16 vCPUs (AMD EPYC).", "RPBE single point on a slab in our DFT code, with a search for lower electronic states, 10 runs (66 to 126 atoms): 34 to 91 s each on 16 vCPUs (AMD EPYC).", "rev-vdW-DF2 force constants of an adsorbate by finite differences in our DFT code, 9 runs (70 to 126 atoms): 446 to 728 s each on 16 vCPUs (AMD EPYC)."]}